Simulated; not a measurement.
{"formula": "Sm2TmIn3Te6", "space_group": "C2/m", "property": "band gap", "method": {"name": "HSE06, without phonons or spin–orbit coupling", "program": "our DFT code", "known_error": "In our tests on six semiconductors with 4f electrons in the core, HSE06's gap was narrower than the measured one, mostly an edge of absorption, by 0.35 eV on average and by up to 0.6."}, "notes": ["Spin–orbit coupling, which is left out, may narrow or close this gap.", "In our tests on 257 tellurides, it took 0.2 eV off the gap in the median, and up to 0.6.", "Real 4f levels can lie within the gap, and absorb light below it.", "Coordinates of k are in the reciprocal axes of the conventional cell.", "The remaining notes are on the crystal's structure and ground state.", "Sm and Tm are calculated as trivalent, with their 4f electrons held in the core, so those moments and levels are left out. Their PAW files are pslibrary's, regenerated with an added f projector that was set by agreement with VASP.", "Sm's empty 4f level may really lie below the conduction band, and narrow the gap. Tm's empty 4f level may really lie below the conduction band, and narrow the gap.", "The ground state's values with spin–orbit coupling are our DFT code's without it, plus the changes that VASP finds in r²SCAN, since our DFT code can't add it with our PAW files that hold 4f electrons in the core."], "caution": "The crystal's structure or ground state is in some doubt; see the notes after the results.", "values": {"band_gap_eV": 0.15, "gap_type": "indirect", "valence_top_at": "zone-boundary point k = (0, 0, 0.5)", "conduction_bottom_at": "zone-boundary point k = (0.5, 0.5, −0.5)", "least_direct_gap_eV": 0.93, "least_direct_gap_at": "zone-boundary point k = (0, 0, 0.5)", "band_gap_with_spin_orbit_eV": null}, "structure": {"cell": {"a": 7.616, "b": 13.186, "c": 8.413, "beta": 107.54}, "sites": [["Sm", "4g", 0, 0.3336, 0], ["Tm", "2a", 0, 0, 0], ["In", "2d", 0, 0.5, 0.5], ["In", "4h", 0, 0.1688, 0.5], ["Te", "4i", 0.2504, 0, 0.7748], ["Te", "8j", 0.2367, 0.1627, 0.2223]], "relaxed_in": "r²SCAN+rVV10", "starting_structure": "a calculated one from the Alexandria database"}, "ground_state": {"method": "r²SCAN+rVV10", "program": "our DFT code", "energy_above_hull_meV_per_atom": 30, "band_gap_eV": 0.0, "band_gap_with_spin_orbit_eV": 0.0, "magnetic_order_without_4f_moments": "none"}, "notes_on_the_results": {"notes": ["The gap with spin–orbit coupling isn't calculated, since our PAW files with 4f electrons in the core are only scalar-relativistic. The change that VASP finds in the ground state's gap can't stand in for it, since that gap is closed or may be inverted.", "The remaining notes are on the crystal's structure and ground state.", "The ground state's bands, in r²SCAN+rVV10, touch or overlap only slightly, and that functional can close a real gap."]}, "run_times": {"this_property": ["Our DFT code, HSE06 single point with band energies, 2 runs (12 atoms, 36 k-points): 2.9 min (bands at 5 k-points) and 7.5 min (bands at 6 k-points) on 16 vCPUs."]}}